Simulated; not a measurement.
{"film": "amorphous InGaZnO₄", "defect": "one H in an oxygen vacancy", "method": "Plane-wave PAW DFT in VASP 6.6.1, with the potentials In_d, Ga_d_GW, Zn, O and H, at 450 eV, in a periodic amorphous cell of about 72 metal atoms, made self-consistent at the one k-point (¼, ¼, ¼). Each run begins with a rough one in PBEsol, which in a charged cell gives a BRMIX warning, as it starts from neutral atoms. Every run is a single point at a structure that r²SCAN relaxed in our DFT code, in a cell that a learned potential had quenched. A defect's structure is a minimum from a search about one site. It needn't be the lowest there, nor its charge the stable one. The cell has one defect for about 100 O, and a uniform background cancels any charge. Its O are matched to the perfect film's by the least movement, which also names any vacant site, and a distance from the defect is from the nearest of that site and its H. r²SCAN and LAK are meta-GGAs, and HSE06 is a screened hybrid. A shift is a core electron's binding energy, as XPS sees it, less its element's mean in the perfect cell. An initial-state shift has no hole, and is that of the depth of r²SCAN's 1s level, for the metals too. A shift with the hole comes from the cost in total energy of taking an electron from one atom's O 1s, In 3d, Ga 2p or Zn 2p shell and out of the cell, while the valence electrons relax, without spin, and the atoms and the other core electrons are held. That cost less the 1s level's depth is set against its mean over eight O, or two atoms of that metal, drawn at random from the perfect cell, and the difference is added to the initial-state shift. A defect's cell is aligned with the perfect one on the levels of the half of the atoms that lie furthest from the defect. The atoms described are any hydroxyl's O, the nearest metal to any H on metal and, where electrons are trapped, the nearby metal or pair of metals whose spheres gain most s electrons in r²SCAN. Beside an H, those must also match the metals that hold the electrons in our DFT code. If that leaves no O or no metal, the most changed one is added, which is that within 4 Å whose 1s level the defect moves most, up or down. In, Ga and Zn count as bonded to O within 2.65, 2.35 and 2.5 Å, and to H within 2.45, 2.2 and 2.25, and H to O within 1.3.", "film's_making": "The film is modelled by 8 cubic, periodic and stoichiometric cells of 168 atoms, with no surface and no hydrogen of their own. A learned potential cooled each from a melt, at 10 K/ps from 1,900 to 700 K, at no pressure. r²SCAN relaxed the cells to zero pressure, though a cube keeps a shear stress of about 1 GPa, and aged them: it put a vacancy (neutral, and +2) or a proton at each O, or a hydride beside each metal atom, relaxed, undid that and relaxed again, and kept any form that was over 0.04 eV lower with no O–O or metal–metal bond. A wider search can still find lower ones. A sputtered or ALD film isn't made so, and its structure may differ.", "known_errors": "An initial-state shift can have the wrong sign beside a defect: in our first 450 or so defects, r²SCAN's hole added 0.4 to 1.0 eV at a hydroxyl, and took 0.3 to 1.0 eV from a metal with trapped electrons, 0.2 ± 0.1 from a hydride's metal and 0.1 ± 0.2 from an O beside a vacancy. Beside a charged defect that was alone, with no free carriers, the shifts would be roughly 0.2 eV higher for each positive charge and lower for each negative one, which can be 100% of them, and that isn't added. The few drawn atoms leave the zero of the shifts with a hole unsure by about 0.04 eV, or 8% of a shift of 0.5 eV. In five defects' cells, a cutoff of 600 eV or four k-points moved r²SCAN's shifts by at most 0.01 eV, or 2% of their mean size. Between gases, such shifts were within about 5% of those of PySCF with all electrons, though each metal had only two or three gases. No larger cell was tried, and no second code has repeated a film.", "lab_check": "Against hydroxyls' measured O 1s shifts in eight crystalline hydroxides and oxyhydroxides, r²SCAN's were 14% (0.16 eV) off on average, mostly too small, which passes our bar of 25%. LAK's and HSE06's were 12% off. In amorphous InGaZnO₄, ZnGa₂O₄ and ZnAl₂O₄, seven separations of O 1s from a metal's line, less the same in that metal's own oxide, were 92% (0.23 eV) off in r²SCAN, which misses that bar, though the sources themselves scatter by 0.1 to 0.3 eV. The shifts of metal–metal bonds in GaSe and InSe had the right sign and were 33% too small, but are too few for a test. No shift at a vacancy or a hydride was checked.", "series": "XPS shifts: single H atoms in oxygen vacancies in amorphous InGaZnO₄", "cell": {"name": "cell 2, site 134", "atoms_with_no_defect": "In24 Ga24 Zn24 O96", "side_Å": 12.93, "film's_density_g/cm³": 5.84}, "charge": "+1", "hydrogen_is": "H on metal", "metals_about_the_vacant_site_in_the_perfect_film": "In3Zn", "atoms_within_4_Å_of_the_defect_or_described_below,_by_their_numbers_in_this_cell,_xyz_in_Å": "the vacant site: -0.04 -0.01 0.68; H 167: 0.00 0.00 0.00; Zn 54: 1.53 -0.42 -0.66; In 0: -1.36 -1.37 -0.25; O 88: 0.90 1.85 1.97; O 80: 0.64 -2.41 -0.08; O 106: 0.92 1.63 -1.68; In 16: 0.12 2.51 0.02; O 151: -2.69 -0.28 1.03; In 9: 0.70 0.22 3.32; O 96: -1.87 2.02 -0.60; O 81: -1.65 -0.60 -2.36; O 133: 1.68 -1.40 2.66; O 90: -1.12 -2.44 1.99; Ga 45: 0.72 -2.70 1.74; Zn 70: -0.47 0.98 -2.80; O 161: 3.11 0.26 0.20; O 156: -1.35 0.37 3.52; O 137: 2.32 -1.56 -2.08; Ga 46: -3.44 1.02 0.02; In 22: 3.03 1.86 1.60; In 14: -2.61 -1.21 3.08; O 144: 2.55 3.05 -0.19; Zn 67: 1.30 -3.42 -1.58", "about_this_form": ["This form is a minimum in r²SCAN, but not in HSE06. Relaxing it in HSE06 in our DFT code led to another structure, with a move of 0.6 Å. All values here, HSE06's included, are at r²SCAN's structure."], "atoms": [{"line": "O 1s of atom 144", "is": "the most changed O within 4 Å", "neighbours_(and_how_many_O_each_metal_has)": "Zn at 1.89 Å (4 O), Ga at 1.89 Å (5 O), In at 2.20 Å (6 O), In at 2.49 Å (5 O)", "from_the_defect_Å": 3.98, "in_the_perfect_film": "Ga at 1.83 Å (4 O), Zn at 1.87 Å (4 O), In at 2.18 Å (6 O)", "moved_from_there_Å": 0.32, "initial-state_shift_in_r²SCAN_eV": -0.28, "of_which_the_change_from_the_perfect_film_eV": 0.3, "shift_with_the_hole_eV": {"r²SCAN": -0.17, "LAK": -0.19, "HSE06": -0.2}}, {"line": "Zn 2p of atom 54", "is": "the nearest metal to an H on metal", "neighbours": "O at 1.92, 1.99, 2.25 and 2.37 Å; H at 1.72 Å; nearest metal Ga at 3.03 Å", "from_the_defect_Å": 1.72, "in_the_perfect_film": "O at 1.91, 2.00, 2.05 and 2.13 Å; nearest metal Ga at 3.07 Å", "moved_from_there_Å": 0.31, "initial-state_shift_in_r²SCAN_eV": 0.6, "of_which_the_change_from_the_perfect_film_eV": 0.62, "shift_with_the_hole_eV": {"r²SCAN": 0.24, "LAK": 0.24, "HSE06": 0.22}}], "other_atoms_within_4_Å": {"columns": "the atom (and its neighbours), its distance from the defect in Å, its initial-state shift in r²SCAN, and the change in that from the perfect film, in eV", "rows": ["In 0 (5 O and 1 H, was 6 O) 1.94 0.31 0.39", "O 88 (In4) 2.46 0.53 0.24", "O 80 (InGaZn2) 2.50 0.12 0.03", "O 106 (InGaZn2, was InGaZn) 2.52 -0.09 0.12", "In 16 (5 O) 2.52 0.45 0.45", "O 151 (In2Ga) 2.68 -0.21 0.19", "In 9 (4 O, was 5 O) 2.76 0.56 0.28", "O 96 (InGa2) 2.82 0.15 0.03", "O 81 (In2GaZn) 2.94 0.47 0.00", "O 133 (InGaZn) 2.97 0.20 0.18", "O 90 (In3Ga) 2.97 0.19 0.08", "Ga 45 (4 O) 2.99 0.01 0.04", "Zn 70 (4 O) 3.00 0.42 0.03", "O 161 (InGaZn) 3.12 -0.23 0.16", "O 156 (In3) 3.15 -0.14 -0.04", "O 137 (GaZn3) 3.48 0.29 0.03", "Ga 46 (4 O, was 5 O) 3.59 0.25 0.14", "In 22 (6 O) 3.71 0.15 0.26", "In 14 (6 O) 3.72 0.14 0.10", "Zn 67 (4 O) 3.99 -0.02 0.02"]}, "initial-state_shifts_in_r²SCAN_of_the_cell's_95_O": {"mean_change_from_the_perfect_film_of_the_12_within_4_Å_eV": 0.11, "greatest_eV": {"here": 0.81, "at_the_same_sites_in_the_perfect_film": 0.64}, "number_over_+0.8_eV": {"here": 1, "at_the_same_sites_in_the_perfect_film": 0}}, "rough_addition_to_the_shifts_beside_the_defect_if_it_were_alone,_with_no_background_or_free_carriers,_as_a_point_charge_in_the_film's_calculated_static_permittivity_eV": 0.2, "mean_seconds_for_one_hole_on_16_vCPUs,_with_the_last_two_starting_from_r²SCAN's_orbitals": {"the start in PBEsol": 227, "r²SCAN": 419, "LAK": 493, "HSE06": 2752}, "run_times": ["r²SCAN ground state, with core levels and field gradients, in VASP, 2 runs (168 atoms): 884 to 1,333 s each on 16 vCPUs (AMD EPYC).", "single points with a core hole in r²SCAN, then LAK, then HSE06, in VASP, 2 runs (168 atoms): 3,757 to 4,029 s each on 16 vCPUs (AMD EPYC, Intel Xeon).", "LAK ground state, with core levels and field gradients, in VASP (168 atoms): 808 s on 16 vCPUs (AMD EPYC).", "HSE06 ground state, with core levels and field gradients, in VASP (168 atoms): 3,854 s on 16 vCPUs (Intel Xeon)."]}